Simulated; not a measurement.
{"formula": "CuS2", "space_group": "R-3m", "property": "relaxed structure and formation energy", "method": {"name": "r²SCAN", "program": "dft", "known_error": "On compounds other than oxides and halides in our tests, it missed measured formation enthalpies by 0.06 eV per atom and volumes by 1.6% on average. Its competing phases and elements may have used any of our builds. Put on one zero, their energies agreed within 0.13 meV per atom in nine of ten, but about one magnetic run in fifty ended in another state."}, "notes": ["A learned potential took the relaxation's first steps, and DFT finished it. No distortion of lower symmetry was looked for, except any that an order of spins or orbitals brings, so the crystal may be unstable against one.", "The hull is built from a list of measured and predicted phases of these elements, in the same method. Most of those were relaxed by a learned potential and then loosely by DFT, which in a few left the potential's cell as it was.", "In our tests the cohesive energies of 22 transition metals missed by 0.4 eV per atom on average, and a compound carries its elements' errors in proportion.", "The states at the Fermi level are averaged over about 0.1 eV.", "The formation energy is relative to fcc Cu and orthorhombic S₈."], "values": {"formation_energy_eV_per_atom": -0.154, "energy_above_hull_meV_per_atom": 42, "cohesive_energy_eV_per_atom": 3.42, "band_gap_eV": 0.0, "states_at_fermi_level_per_eV_per_atom": 0.43, "unenhanced_sommerfeld_coefficient_mJ_per_K2_per_mol_of_atoms": 1.01, "density_g_per_cm3": 4.11, "volume_Å3_per_atom": 17.17, "magnetic_order": "none", "dimensions_of_bonding": 3, "is_polar": false, "nearest_neighbours_Å": {"S–S": 2.03, "Cu–S": 2.43}, "neighbours": {"Cu": "6 S at 2.43 Å [CuS₆ octahedron, angles 83 to 97°]", "S": "1 S at 2.03 Å and 3 Cu at 2.43 Å"}, "shortest_distances_of_other_pairs_Å": {"Cu–Cu": 3.66}, "lowest_mixture_of_other_formulas": [{"formula": "CuS", "space_group": "R-3m", "share_of_atoms": 0.667, "formation_energy_eV_per_atom": -0.293, "structure_is_from": "our own calculations"}, {"formula": "S", "share_of_atoms": 0.333}], "energy_above_that_mixture_meV_per_atom": 42}, "measured": ["Measured on CuS2 (pyrite, Pa-3): band gap 0 eV (a metal, no gap).", "Measured on CuS2 (Pa-3): band gap 0 eV (a metal, no gap).", "Measured on CuS2 (pyrite type, Pa-3): density 4.24 g/cm³.", "Measured on CuS2 (P21): volume 15.46 Å³/atom (293 K, diffraction).", "Measured on CuS2 (P21): volume 15.50 Å³/atom (293 K, diffraction)."], "structure": {"cell": {"a": 3.659, "c": 13.333}, "sites": [["Cu", "3a", 0, 0, 0], ["S", "6c", 0, 0, 0.424]], "relaxed_in": "r²SCAN", "before_relaxation": {"source": "a calculated one from the Alexandria database", "space_group": "R-3m", "cell": {"a": 3.697, "c": 13.327}, "sites": [["Cu", "3a", 0, 0, 0], ["S", "6c", 0, 0, 0.4236]]}}, "notes_on_the_results": {"notes": ["Through its 6 S, Cu shares edges with 6 Cu.", "Another structure of this formula, one from the Materials Project in space group Pnnm, lies 34 meV per atom below the crystal. That structure has a formation energy of −0.187 eV per atom and 16.4 Å³ per atom, and is listed with 6 atoms in its primitive cell. On its own mesh of k-points, that structure's gap is zero in r²SCAN. The Materials Project or the COD lists a sample in that space group.", "The CuS in the mixture lies 8 meV per atom below a measured form, which is in space group P6_3/mmc (COD 9009723).", "No lower state came from starting with parallel or opposed spins."]}, "run_times": {"relaxation_and_ground_state": ["The learned potential PET-MAD, first guess at the structure, which DFT may not use (3 atoms): 8 s on 4 vCPUs (AMD EPYC).", "r²SCAN single point, 10 runs: from 5 s (3 atoms, 700 k-points, light settings) to 21 s (6 atoms, 392 k-points, spin-polarised, light settings) on 4 vCPUs (Intel Xeon), summing to 1.8 min.", "r²SCAN relaxation (3 atoms, 700 k-points, 7 steps): 10 s on 4 vCPUs (Intel Xeon).", "r²SCAN relaxation (3 atoms, 5,324 k-points, 6 steps): 15 s on 16 vCPUs (Intel Xeon).", "r²SCAN single point with band energies (3 atoms, 972 k-points, bands at 522 k-points): 14 s on 4 vCPUs (Intel Xeon).", "Together these used 13 vCPU-minutes."]}}